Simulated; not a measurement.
{"material": "amorphous In₄₆Ga₂₈Zn₂₀Zr₆ oxide", "nominal_atomic_percent": {"Ga": 11.52, "In": 18.93, "O": 58.85, "Zn": 8.23, "Zr": 2.47}, "how_its_cells_were_made": "The learned potential PET-MAD-S 1.6 cooled 6 melts of about 98 atoms (starting temperature 3200 to 3600 K) at 71 to 210 K/ps, with its pressure corrected to DFT's, to 45% of their starting temperature, and then to 300 K in a few ps. VASP, in r²SCAN+rVV10 without spin, then relaxed each glass's atoms and volume at 0 K. Springs kept the hot anions from pairing. So fast a quench leaves more disorder than a real glass has, and the composition may really crystallise or unmix.", "cell": "Number 4 of 6. One cell's values scatter about the glass's.", "atoms_in_the_cell": {"Ga": 11, "In": 19, "O": 59, "Zn": 8, "Zr": 3}, "structure": {"method": "A learned potential's quench, last relaxed in r²SCAN+rVV10 by our DFT code.", "cubic_cell_side_angstrom": 10.822, "positions_angstrom": {"Ga": [[8.97, 2.08, 7.58], [9.06, 10.45, 4.83], [1.91, 9.88, 4.12], [6.17, 9.89, 0.51], [3.52, 6.12, 9.91], [5.61, 7.91, 8.57], [0.72, 4.35, 2.43], [6.2, 5.11, 4.12], [3.53, 10.48, 9.29], [2.61, 7.87, 7.79], [3.27, 3.14, 0.1]], "In": [[0.44, 6.19, 10.43], [10.3, 7.94, 6.95], [8.55, 1.32, 1.92], [0.0, 2.53, 10.56], [6.37, 2.0, 9.49], [9.68, 5.04, 5.29], [1.85, 6.46, 4.91], [6.44, 10.59, 6.98], [5.33, 10.8, 3.96], [3.78, 5.54, 2.02], [8.73, 5.12, 8.88], [1.11, 4.11, 7.57], [3.97, 1.94, 7.14], [10.43, 7.63, 2.95], [0.68, 10.69, 8.0], [0.38, 9.77, 0.47], [7.23, 6.87, 6.35], [3.69, 8.62, 2.01], [8.26, 4.89, 1.79]], "O": [[0.54, 5.84, 6.45], [9.07, 7.26, 5.44], [10.35, 1.44, 8.75], [8.53, 6.75, 2.71], [8.73, 5.92, 0.01], [10.39, 3.06, 6.42], [7.44, 7.02, 8.5], [1.66, 0.74, 4.69], [7.23, 9.92, 4.84], [7.68, 2.09, 6.23], [5.01, 0.74, 5.82], [4.85, 6.23, 8.69], [4.09, 1.19, 2.72], [1.29, 3.3, 3.8], [7.21, 0.59, 0.25], [0.18, 5.7, 3.68], [2.98, 4.39, 9.69], [5.91, 8.5, 6.78], [3.36, 6.85, 3.49], [5.51, 3.34, 4.14], [10.13, 3.62, 1.49], [5.08, 0.54, 8.61], [8.31, 4.98, 6.86], [9.73, 9.42, 9.61], [3.94, 8.82, 8.57], [4.24, 10.17, 0.3], [5.9, 5.06, 2.22], [7.79, 0.63, 8.26], [4.96, 2.44, 0.14], [0.96, 8.33, 4.39], [5.81, 5.31, 5.98], [6.56, 8.94, 9.77], [5.37, 3.27, 8.0], [6.76, 1.24, 3.03], [2.9, 3.75, 6.67], [2.51, 0.86, 8.05], [9.32, 9.42, 3.29], [1.93, 1.92, 0.32], [5.69, 9.32, 2.33], [3.52, 3.56, 1.95], [4.0, 7.05, 0.62], [9.34, 1.31, 3.98], [10.06, 0.73, 0.66], [1.29, 8.89, 7.12], [7.8, 8.77, 1.09], [1.6, 5.41, 1.22], [9.85, 10.13, 6.46], [10.69, 7.82, 0.88], [8.18, 3.12, 9.03], [1.99, 6.81, 9.17], [7.47, 3.06, 1.33], [1.91, 9.85, 2.12], [0.04, 4.3, 9.36], [3.73, 9.37, 4.19], [1.73, 10.04, 9.82], [10.0, 6.94, 8.81], [6.25, 7.12, 4.25], [8.07, 4.39, 4.01], [3.32, 6.9, 6.36]], "Zn": [[2.75, 2.15, 3.64], [2.97, 0.55, 1.23], [7.54, 2.47, 4.41], [6.76, 3.72, 6.76], [4.6, 7.83, 5.16], [4.31, 5.01, 7.25], [0.16, 2.01, 4.82], [8.75, 0.2, 9.85]], "Zr": [[5.58, 2.8, 2.15], [8.45, 7.93, 10.13], [7.48, 8.4, 3.1]]}}, "density": {"method": "The volume that VASP's r²SCAN+rVV10 gave after the learned potential's quench.", "known_error": "It was 4% from the measured density (root mean square) in 45 oxide glasses and dense films.", "g_per_cm3": 6.14}, "thermal_conductivity": {"method": "Calculated by the harmonic theory of Allen and Feldman, in r²SCAN+rVV10 without spin, by our plane-wave PAW DFT code. That relaxed the cell's atoms again at its volume, to 0.003 eV/Å, and found its force constants by perturbation theory, at 500 eV and Γ. They were interpolated to 4×4×4 wavevectors, with the long-ranged forces of the Born charges. A mode's diffusivity sums its couplings to the others by the heat flux, and we gave that sum's delta function a Gaussian's standard deviation of 1 meV, which is four spacings of the lower half of the modes. The modes have Bose–Einstein statistics, and the structure is frozen at every temperature. Anharmonicity, the long free paths of sound waves, any electrons' heat and a film's interfaces are left out.", "known_error": "It usually reads low, and it failed its check on films. For about 55 bulk oxide glasses at room temperature, it gave a median 0.8 of the measured value, and 0.65 to 1.1 for eight in ten. About a quarter of those were measured as diffusivities, which we multiplied by our own heat capacities. For 19 oxide and nitride films the median was 0.8 too, but that range was 0.5 to 1.6, and it predicted the changes between one laboratory's films no better than assuming none. In–Zn and In–Ga–Zn oxides read 0.45 to 0.75, and no oxide of Hf or Zr could be checked. Other temperatures are nearly unchecked, and the cold values can be much lower still, as Si₃N₄'s was at 100 K.", "at_300_k_w_per_m_k": 0.816, "along_x_y_and_z_at_300_k_w_per_m_k": [0.821, 0.82, 0.807], "by_temperature_w_per_m_k": {"100 K": 0.457, "150 K": 0.603, "200 K": 0.702, "250 K": 0.77, "300 K": 0.816, "400 K": 0.872, "500 K": 0.902, "600 K": 0.92}}, "dielectric_response": {"method": "Perturbation theory in r²SCAN+rVV10 by our DFT code, on a shifted 2×2×2 mesh, with the ions' part from the harmonic modes at Γ. One soft mode can dominate that part in a cell.", "known_error": "These weren't themselves checked against measurements. In 356 oxide cells both constants were a median 2% above those of a method in VASP, whose static constant erred by about 25% against measured oxides. That one was 1.6 to 1.8 times too high for five of nine films with much La or Zr, and only 0.4 to 0.6 of the four highest measured constants, those of Nb₂O₅, SrTa₂O₆, LaLuO₃ and a bismuth borate.", "electronic_dielectric_constant": 4.25, "static_dielectric_constant": 15.4, "mean_born_charges_e": {"Ga": 2.91, "In": 3.27, "O": -2.13, "Zn": 2.16, "Zr": 4.75}}, "notes_on_the_results": {"remarks": ["1 of the 6 melts showed Bragg peaks at first, and ended amorphous only when cooled again, faster."]}, "run_times": ["r²SCAN+rVV10 relaxation, perturbation theory with a field and Allen–Feldman sums in our DFT code (100 atoms): 619 s on 16 vCPUs (AMD EPYC)."]}